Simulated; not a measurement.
{"formula": "AgAlSe2", "space_group": "I-42d", "property": "an insulator's quasiparticle gap, as photoemission measures it", "method": {"name": "G₀W₀, starting from the crystal as relaxed in r²SCAN", "program": "dft", "settings": {"start": "PBE"}, "as_run": ["G₀W₀ from PBE, by the DFT code, on the structure that r²SCAN relaxed in the DFT code, with the screening's full dependence on frequency and without spin–orbit coupling or phonons."], "by_quantity": ["band gap, least direct gap: G₀W₀ from PBE"], "in_general": "One step of many-body perturbation theory corrects a starting functional's band edges for screened exchange and correlation. Excitons, phonons and spin–orbit coupling, which usually lower absorption edges, are left out. Started from r²SCAN it averaged 0.1 eV above 24 simple solids' measured gaps, and started from HSE06 0.3, scattering by 0.2. Those tests extrapolated the basis, where this calculation takes the DFT code's correction for it, and their errors needn't hold where compact d or f levels form a band edge. The DFT code calculates the quasiparticle levels. Our own scripts extrapolate them in k-points, apply the DFT code's correction for the incomplete basis, interpolate the corrections onto the crystal's denser bands, and for heavy atoms may estimate spin–orbit coupling from its effect in r²SCAN.", "caveats": ["One step of GW depends on its start. From PBE it usually leaves gaps too narrow, most with shallow filled d levels, or where it more than doubles PBE's gap."]}, "notes": ["G₀W₀ from PBE, by the DFT code, on the structure that r²SCAN relaxed in the DFT code, with the screening's full dependence on frequency and without spin–orbit coupling or phonons."], "caution": "Some of these results are doubtful; see the notes after them.", "values": {"band_gap_by_G₀W₀_from_PBE_in_eV": 2.51, "least_direct_gap_by_G₀W₀_from_PBE_in_eV": 2.51, "excess_of_the_least_direct_gap_over_the_band_gap_by_G₀W₀_from_PBE_in_eV": 0}, "structure": {"cell": {"a": 6, "c": 10.939}, "sites": [["Ag", "4a", 0, 0, 0], ["Al", "4b", 0, 0, 0.5], ["Se", "8d", 0.2876, 0.25, 0.125]], "relaxed_in": "r²SCAN", "starting_structure": "a measured one from the Crystallography Open Database"}, "notes_on_the_results": {"notes": ["Band gap by G₀W₀: 2.51 eV, direct, at Γ.", "In PBE, G₀W₀'s two edge states lie 1.23 eV apart. With bare exact exchange in place of PBE's exchange and correlation they would lie 8.3 eV apart, so screening takes back 5.8 eV. The quasiparticles' weights Z are 0.76 at the top and 0.79 at the bottom.", "Convergence: 32 k-points, with the screening and the empty bands cut off at 100 eV, give an unconverged 2.18 eV between the final edge states. Extrapolating the mesh, from 16 and 32 points, changes that by +0.06 eV. The DFT code's own correction for the incomplete basis, taken from two further runs on that finer mesh, one without it and one with it and with the program's own choice of bands and screening cutoff, changes those states' separation by +0.26 eV. The numerical error is about ±0.26 eV, mostly from the basis. That error's share from the basis isn't measured for this crystal, but is taken as 40% of the correction, and at least 0.25 eV.", "The compact d levels of Ag converge very slowly with the basis in GW, so where they form a band edge, the gap rests on the DFT code's correction for that basis, and may be off by a few tenths of an eV. Spin–orbit coupling narrows r²SCAN's gap by 0.04 eV."], "on_the_method": {"caveats": ["The compact d levels of Ag converge very slowly with the basis in GW, so where they form a band edge, the gap rests on the DFT code's correction for that basis, and may be off by a few tenths of an eV.", "The numerical error is about ±0.26 eV, mostly from the basis. That error's share from the basis isn't measured for this crystal, but is taken as 40% of the correction, and at least 0.25 eV."], "uncertainty_of_the_calculation": {"band gap": "0.26 eV"}}}, "run_times": {"this_calculation": ["G₀W₀@PBE quasiparticle energies with their ground state, 2 runs (8 atoms, 501 bands, 100 eV screening cutoff): 87 s (16 k-points) and 3.5 min (32 k-points) on 4 vCPUs (AMD EPYC).", "G₀W₀@PBE quasiparticle energies without the basis correction, with their ground state (8 atoms, 32 k-points, 501 bands, 100 eV screening cutoff): 65 s on 4 vCPUs (Intel Xeon).", "G₀W₀@PBE quasiparticle energies with the basis correction, with their ground state (8 atoms, 32 k-points, 315 bands, 101 eV screening cutoff): 65 s on 4 vCPUs (Intel Xeon).", "r²SCAN single point with band energies, 2 runs (8 atoms, 75 k-points): 5 s (bands at 1 k-point) and 6 s (bands at 6 k-points) on 4 vCPUs (AMD EPYC).", "r²SCAN+SOC single point with band energies (8 atoms, 75 k-points, with a search for the band edges over many further k-points): 17 s on 16 vCPUs (AMD EPYC).", "Together these used 34 vCPU-minutes."]}}